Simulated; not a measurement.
{"formula": "Co2(SO4)3", "space_group": "R-3c", "property": "band gap and magnetic moments under pressure", "method": {"name": "r²SCAN+U (U = 2.3 eV on Co), from cells of slightly less and more volume with the shape and atoms relaxed, at 0 K", "program": "dft", "known_error": "In our tests of r²SCAN on nine mostly stiff crystals without moments, the gap's dE/d ln V was on average 1.0 eV from the measured one and its dE/dP 7 meV per GPa, though a soft crystal's error per GPa can be many times that, and those tests say nothing of a magnet's slopes."}, "notes": ["The remaining notes are on the crystal's structure and ground state.", "In our tests on oxides, the gap in r²SCAN with a U missed measured ones by 0.5 eV on average, and was about as often too wide as too narrow.", "r²SCAN+U can choose the wrong magnetic order, or give one to a crystal that really has none."], "caution": "Some of these results are doubtful; see the notes after them.", "structure": {"cell": {"a": 8.523, "c": 20.831}, "sites": [["Co", "12c", 0, 0, 0.1412], ["S", "18e", 0.2925, 0, 0.25], ["O", "36f", 0.009, 0.201, 0.1914], ["O", "36f", 0.0226, 0.193, 0.9167]], "relaxed_in": "r²SCAN+U (U = 2.3 eV on Co)", "starting_structure": "a calculated one from the Alexandria database"}, "values": {"gap_slope_with_pressure_meV_per_GPa": 54.7, "gap_slope_with_log_volume_eV": -2.82, "least_direct_gap_slope_with_log_volume_eV": -2.72, "log_moment_slope_with_log_volume": -0.03, "hydrostatic_bulk_modulus_GPa": 51.6}, "ground_state": {"method": "r²SCAN+U", "program": "dft", "energy_above_hull_meV_per_atom": 42, "band_gap_eV": 0.99, "magnetic_order": "antiferromagnetic", "kind_of_order_is_decided_in_this_method": false}, "notes_on_the_results": {"notes": ["With 2% less and more volume (steps of 0.02 in ln V), and the shape and atoms relaxed, in the same magnetic order, the pressure changes by +1.12 and −0.95 GPa, which is a bulk modulus of 51.6 GPa. Each 1% of volume changes a by 0.06% and c by 0.88%.", "The r²SCAN+U gap changes by +61 meV when squeezed and by −52 meV when stretched, so dE/d ln V is −2.82 eV and dE/dP is 54.7 meV per GPa.", "The least direct gap changes by +59 meV when squeezed and by −50 meV when stretched, so its dE/d ln V is −2.72 eV and its dE/dP is 52.7 meV per GPa.", "The integral of the spin density's size, which is 0.45 μB per atom, changes by +0.05% when squeezed and by −0.07% when stretched, so d ln m/d ln V is −0.03.", "Its elastic constants didn't settle whether the structure is mechanically stable, and these results are for it with its symmetry kept.", "The remaining notes are on the crystal's structure and ground state.", "Another structure of this formula, one built by analogy with a form of Fe₂S₃O₁₂, in space group P-1, lies 13 meV per atom below the crystal."]}, "run_times": {"this_property": ["r²SCAN+U relaxation in a fixed cell, 5 runs (34 atoms, 108 k-points, spin-polarised): from 30 s (1 step) to 94 s (7 steps) on 16 vCPUs (AMD EPYC), summing to 5.9 min.", "r²SCAN+U single point with band energies, 3 runs (34 atoms, 108 k-points, bands at 27 k-points, spin-polarised): 34 to 42 s each on 16 vCPUs (AMD EPYC), summing to 1.9 min.", "Together these used 2.1 vCPU-hours."]}}